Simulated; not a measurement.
{"material": "amorphous As₃₈Ge₁₃Se₄₉", "family": "selector and phase-change alloys", "design": {"base": "Se", "second": "As", "second_percent": 38, "third": "Ge", "third_percent": 13, "fourth": null, "fourth_percent": 0}, "nominal_atomic_percent": {"As": 38.0, "Ge": 13.0, "Se": 49.0}, "method": "A learned potential (a NEP) cooled 6 melts of about 100 atoms (starting temperature 1200 K) at 0.7 K/ps, under 0.3 GPa, and another, PET-MAD, annealed them. r²SCAN+rVV10 then relaxed each glass's atoms and volume at 0 K. The melts were cooled under a load, which was chosen to bring six trial glasses near their measured densities. So fast a quench leaves more disorder than a real glass has, and the composition may really crystallise or unmix. VASP then calculated the cells in r²SCAN+rVV10 at one k-point, without spin. A cell counts as relaxed if no force is over 0.15 eV/Å. A learned potential proposes how the ions follow a strain or a field, and directions in which it slides are pinned. That can leave one cell's modulus a fifth too high. The moduli are Voigt's averages, an upper bound. Neighbours are counted within 0.4 Å of the sum of their covalent radii but not across four-membered rings, and their means are over the atoms. The mean bond length averages each kind of bond's median. The formation energy is from the elements' crystals and molecules, whose runs had their own cutoff and k-meshes, with no correction. The electrons' responses are plain r²SCAN's. The spectrum is of independent electrons on a finer mesh, with the empty bands raised by HSE06's shift. Tauc's line is fitted where α is 100,000 to 400,000 per cm. The index is at 1550 nm, from that spectrum alone. The index leaves out the defects' absorption, below the Tauc gap or under 0.25 eV in r²SCAN. A nearly gapless cell's index can be a fifth from the others'.", "check_against_measurements": {"summary": "Against measurements on chalcogenide films and glasses, this method's mean error, and its root-mean-square error in a change, were: density 3% low and 4% (32 cases, and 1 with no value); Young's modulus 14% low and 20% (32 cases); index 7% high and 11% (18 cases); dielectric constant κ 4% high and 24% (8 cases, and 2 with no value); Tauc gap 22% low and 29% (27 cases). Over amorphous materials of all sorts, they were 1% high and 2% for 50 bond lengths, and 1% high and 13% for 53 coordination numbers. Between like materials the Tauc gap did no better than predicting no change. There were too few cases to judge dielectric constant κ. No formation energy or thermal conductivity was compared.", "properties": {"density": {"bar": "met", "least_change_taken_as_resolved": "10%"}, "Young's modulus": {"bar": "missed, with an error in a change of 20%, against a bar of 13% and 44% for predicting no change", "least_change_taken_as_resolved": "22%"}, "refractive index": {"bar": "missed, with an error in a change of 11%, against a bar of 3.5% and 22% for predicting no change", "least_change_taken_as_resolved": "13%"}, "mean bond length": {"bar": "missed, with an error in a change of 2.7% among films, against a bar of 2% and 22% for predicting no change", "least_change_taken_as_resolved": "4%"}, "mean coordination number": {"bar": "missed, with an error in a change of 13% (15% among films), against a bar of 10% and 69% for predicting no change", "least_change_taken_as_resolved": "17%"}}, "failed": {"Tauc gap, between like materials": "an error in a change of 29%, against a bar of 9% and 24% for predicting no change"}}, "remarks": ["Tauc's line is fitted to the cells' mean r²SCAN spectrum of independent electrons, raised by that much, where α is 100,000 to 400,000 cm⁻¹."], "density_g_per_cm3": {"mean": 4.417, "standard_error": 0.028, "cells": 6}, "youngs_modulus_gpa": {"mean": 17.278, "standard_error": 1.088, "cells": 6}, "refractive_index": {"mean": 2.881, "standard_error": 0.035, "cells": 4}, "static_dielectric_constant": {"mean": 11.152, "standard_error": 0.451, "cells": 4}, "tauc_gap_ev": {"mean": 1.394, "standard_error": 0.051, "cells": 4}, "mean_coordination": {"mean": 2.643, "standard_error": 0.003, "cells": 6}, "mean_bond_length_angstrom": {"mean": 2.428, "standard_error": 0.002, "cells": 6}, "formation_energy_ev_per_atom": {"mean": -0.065, "standard_error": 0.003, "cells": 6}, "reuss_lower_bound_on_youngs_modulus_gpa": 14.731, "neighbours": {"As": {"As": {"number": 1.421, "median_distance_angstrom": 2.504}, "Ge": {"number": 0.189, "median_distance_angstrom": 2.486}, "Se": {"number": 1.417, "median_distance_angstrom": 2.421}}, "Ge": {"As": {"number": 0.551, "median_distance_angstrom": 2.486}, "Ge": {"number": 0.026, "median_distance_angstrom": 2.482}, "Se": {"number": 3.372, "median_distance_angstrom": 2.382}}, "Se": {"As": {"number": 1.099, "median_distance_angstrom": 2.421}, "Ge": {"number": 0.895, "median_distance_angstrom": 2.382}}}, "spectrum": {"note": "Near and below the gap it includes the defect states that so fast a quench leaves.", "photon_energy_ev": [0.4, 0.9, 1.4, 1.9, 2.4, 2.9, 3.4, 3.9, 4.4], "epsilon_2": [0.0, 0.061, 0.581, 1.967, 4.244, 6.5, 7.963, 8.93, 9.485]}, "notes_on_the_results": {"remarks": ["HSE06's highest filled and lowest empty levels at Γ, which may be a defect's, lie 1.08, 1.58, 0.95, 1.04 eV apart in the cells. It puts the six levels on each side of the gap 0.46 eV further apart, on average, than r²SCAN does.", "The cells' own indices are 2.836, 2.910, 2.812, 2.965, and those cells' mean density is 4.386 g/cm³."]}, "run_times": ["melt and quench on a learned NEP in LAMMPS, and an anneal on PET-MAD-S 1.6, 6 runs (100 atoms): 916 to 1,405 s each on 4 vCPUs (AMD EPYC).", "r²SCAN+rVV10 relaxation in VASP, 6 runs (100 atoms): 507 to 1,297 s each on 16 vCPUs (AMD EPYC).", "r²SCAN response to a field in VASP, 4 runs (100 atoms): 1,779 to 2,927 s each on 16 vCPUs (AMD EPYC).", "r²SCAN+rVV10 force constants in VASP, 4 runs (100 atoms): 443 to 632 s each on 16 vCPUs (AMD EPYC, Intel Xeon).", "r²SCAN+rVV10 elastic constants in VASP, 6 runs (100 atoms): 729 to 986 s each on 16 vCPUs (AMD EPYC, Intel Xeon).", "HSE06 levels in VASP, 4 runs (100 atoms): 182 to 375 s each on 16 vCPUs (AMD EPYC).", "r²SCAN optical spectrum in VASP, 4 runs (100 atoms): 361 to 539 s each on 16 vCPUs (AMD EPYC, Intel Xeon)."]}